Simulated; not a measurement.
{"formula": "In4Se3", "space_group": "Pnnm", "property": "sound speeds, the Debye temperature, and rough estimates of the thermal conductivity", "method": {"name": "Christoffel's equation for sound, starting from the crystal as relaxed in revPBE+D3", "program": "dft", "run_in": "revPBE+D3", "by_quantity": ["Debye temperature, longitudinal speed of sound, transverse speed of sound: revPBE+D3, from the elastic constants"], "in_general": "The elastic constants, from strained cells in the ground state's own method, give the speeds and the Debye temperature. Cahill's model gives the conductivity of a glass, and Slack's formula a rough one for the crystal, with no scattering calculated and the anharmonicity guessed from Poisson's ratio. In our test on 51 measured crystals, with r²SCAN's elastic constants, Slack's was typically off by a factor of 2.6, either way. The ground state's own program gives the stresses. Our own scripts fit the elastic constants to them, and apply the published formulas."}, "values": {"longitudinal_sound_speed_of_a_polycrystal_in_km/s": 3.13, "shear_sound_speed_of_a_polycrystal_in_km/s": 1.75, "Debye_mean_of_the_sound_speeds_in_km/s": 1.92, "highest_sound_speed_in_any_direction_in_km/s": 3.53, "lowest_sound_speed_in_any_direction_in_km/s": 1.28, "acoustic_impedance_of_a_polycrystal_in_MRayl": 19.1, "Debye_temperature_from_the_elastic_constants_in_K": 190, "least_lattice_thermal_conductivity_at_300_K_by_Cahill's_model_in_W/(m_K)": 0.4, "lattice_thermal_conductivity_at_300_K_by_Slack's_formula_in_W/(m_K)": 0.9}, "structure": {"cell": {"a": 12.284, "b": 15.021, "c": 4.117}, "sites": [["In", "4g", 0.0228, 0.1831, 0], ["In", "4g", 0.0999, 0.4232, 0], ["In", "4g", 0.143, 0.026, 0], ["In", "4g", 0.1611, 0.7071, 0], ["Se", "4g", 0.343, 0.4143, 0], ["Se", "4g", 0.3515, 0.0893, 0], ["Se", "4g", 0.3628, 0.7691, 0]], "relaxed_in": "revPBE+D3", "starting_structure": "a calculated one from the Materials Project"}, "notes_on_the_results": {"notes": ["Sound, from the elastic constants by the DFT code's revPBE+D3: in a polycrystal 3.13 km/s lengthwise and 1.75 in shear, from a bulk modulus of 34.9 GPa, a shear modulus of 18.6 GPa and a density of 6.09 g/cm³. Its acoustic impedance is 19.1 MRayl.", "The three waves' speeds in km/s are 3.29, 1.75 and 1.66 along a; 2.67, 2.26 and 1.75 along b; 3.26, 2.26 and 1.66 along c. Over all directions they range from 1.28 to 3.53.", "Debye temperature: 190 K, from a mean speed of 1.92 km/s, which is over the single crystal's directions and weights the slowest waves most.", "Cahill's model gives 0.40 W/(m K) at 300 K for the conductivity that its lattice would have as a glass, which is roughly the least that it could have.", "Slack's formula gives 0.9 W/(m K) at 300 K, for 28 atoms in the primitive cell and a Grüneisen parameter of 1.62, which is only guessed from Poisson's ratio, 0.27. No scattering of phonons was calculated."]}, "run_times": {"this_calculation": ["revPBE+D3 relaxation in a fixed cell for the elastic constants, 7 runs (28 atoms, 300 k-points): from 2.5 min (3 steps) to 9.9 min (6 steps) on 16 vCPUs, summing to 39 min.", "revPBE+D3 single point for the elastic constants (28 atoms, 300 k-points): 56 s on 16 vCPUs (AMD EPYC).", "Together these used 11 vCPU-hours."]}}